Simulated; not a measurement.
{"formula": "ZrPd8Cu2", "space_group": "C2/m", "property": "orbital make-up of the electronic states", "method": {"name": "r²SCAN, with Löwdin's projections of the states", "program": "our DFT code", "known_error": "In our tests on 61 crystals, our DFT code and VASP agreed within 0.05 eV on a centre and 1 point on a share nine times in ten, but another choice of orbitals often changes a share by 10 to 60% of itself, and typically moves a centre by 0.1 eV, or by 0.3 for an early metal's d and 0.7 for a metal's p."}, "notes": ["Our DFT code projects the states on free atoms' orbitals, made orthogonal by Löwdin's method, and our own script averages over energy, so counts and shares are approximate.", "A shell's centre is the mean energy of the middle 80% of its filled states, over all its element's atoms, and its marks are the means around their 10% and 90% points. Its count includes its share of the bonds, so a formally empty shell has one too.", "Energies are from the Fermi level, and states are counted down to −12 eV, or −17 for Zr 4d. A shell may have gaps between its marks, so its centre is a mean and needn't be a level. Weight in a distant band can pull a mark far out, and the centre too.", "Densities of states are of both spins, and are converged to about 5%, except beside narrow peaks and in dips. Those at the Fermi level are averaged over about 0.1 eV, so beside a steep edge they take in its tail.", "The rest of the states lies in shells that aren't named, such as most elements' outer s, or in no orbital, as between the atoms. Most metals' empty p shells aren't projected on, so their neighbours' counts and shares take in part of that weight."], "structure": {"cell": {"a": 13.844, "b": 3.992, "c": 6.156, "beta": 106.56}, "sites": [["Zr", "2a", 0, 0, 0], ["Pd", "4i", 0.0979, 0, 0.4613], ["Pd", "4i", 0.1829, 0, 0.9193], ["Pd", "4i", 0.3582, 0, 0.8027], ["Pd", "4i", 0.453, 0, 0.2721], ["Cu", "4i", 0.273, 0, 0.361]], "relaxed_in": "r²SCAN", "starting_structure": "a calculated one from the Alexandria database"}, "values": {"filled_shells": {"Zr 4d": {"electrons_per_atom": 2.7, "centre_eV": -3.22, "lower_mark_eV": -4.9, "upper_mark_eV": -1.0}, "Pd 4d": {"electrons_per_atom": 9.3, "centre_eV": -2.7, "lower_mark_eV": -4.6, "upper_mark_eV": -0.7}, "Cu 3d": {"electrons_per_atom": 9.8, "centre_eV": -2.09, "lower_mark_eV": -3.7, "upper_mark_eV": -0.9}}, "states_at_the_fermi_level_per_eV_per_atom": 0.4, "mean_states_per_eV_per_atom_in_ranges_from_the_fermi_level": {"−1.5 to 0 eV": 1.55, "−0.3 to 0 eV": 0.78, "0 to 0.3 eV": 0.25, "0 to 1.5 eV": 0.39}, "shares_at_the_fermi_level_percent": {"Pd 4d": 70, "Cu 3d": 6, "Zr 4d": 5, "the rest": 19}, "states_at_the_fermi_level_per_eV_per_atom_of_its_element": {"Zr 4d": 0.22, "Pd 4d": 0.38, "Cu 3d": 0.13}}, "ground_state": {"method": "r²SCAN", "program": "our DFT code", "energy_above_hull_meV_per_atom": 25, "magnetic_order": "none"}, "notes_on_the_results": {"notes": ["Within 1.5 eV of the Fermi level the density of states, per eV and atom and averaged over about 0.1 eV, is highest (2.27) at the lower end of that range. Within 1.5 eV of the Fermi level it is lowest (0.22) at +0.20 eV."]}, "run_times": {"this_property": ["Our DFT code, r²SCAN single point with density of states (11 atoms, 486 k-points, 3,179-point k-mesh for the density of states): 82 s on 16 vCPUs (AMD EPYC)."]}}